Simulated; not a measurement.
{"formula": "ZrNiIrIn", "space_group": "F-43m", "property": "magnetic moments under pressure", "method": {"name": "r²SCAN, from cells of slightly less and more volume with the shape and atoms relaxed, at 0 K", "program": "dft", "known_error": "In our tests of r²SCAN on three strongly magnetic metals, the net moment's fall with pressure was within 12% of the measured one in two of them, but three times too small in YFe₂, and in 29 crystals whose d ln m/d ln V was 1 or more, another meta-GGA found no magnetic order in half, and typically differed by a factor of two in the rest."}, "notes": ["The values leave out spin–orbit coupling."], "caution": "The crystal's structure or ground state is in some doubt; see the notes after the results.", "values": {"log_moment_slope_with_log_volume": 1.18, "hydrostatic_bulk_modulus_GPa": 178}, "structure": {"cell": {"a": 6.417}, "sites": [["Zr", "4a", 0, 0, 0], ["Ni", "4c", 0.25, 0.25, 0.25], ["Ir", "4d", 0.75, 0.75, 0.75], ["In", "4b", 0.5, 0.5, 0.5]], "relaxed_in": "r²SCAN", "starting_structure": "a calculated one from the Alexandria database"}, "ground_state": {"method": "r²SCAN", "program": "dft", "energy_above_hull_meV_per_atom": 29, "magnetic_order": "antiferromagnetic"}, "notes_on_the_results": {"notes": ["With 2% less and more volume (steps of 0.02 in ln V), and the shape and atoms relaxed, in the same magnetic order, the pressure changes by +3.73 and −3.41 GPa, which is a bulk modulus of 178 GPa.", "The integral of the spin density's size, which is 0.28 μB per atom, changes by −2.43% when squeezed and by +2.29% when stretched, so d ln m/d ln V is 1.18.", "The remaining notes are on the crystal's structure and ground state.", "Only some starts reach its moments, and DFT often gives such a metal moments that the real one lacks, so this one's may not be real.", "Spin–orbit coupling takes the ground state's density of states at the Fermi level from 0.16 to 0.20 per eV per atom."]}, "run_times": {"this_property": ["r²SCAN relaxation in a fixed cell, 5 runs (8 atoms, 864 k-points, spin-polarised): from 13 s (2 steps) to 59 s (3 steps) on 16 vCPUs, summing to 3.0 min."]}}